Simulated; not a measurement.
{"film": "amorphous In–Ga oxide (In:Ga = 1:5)", "defect": "one added H", "method": "Plane-wave PAW DFT in VASP 6.6.1, with the potentials In_d, Ga_d_GW, Zn, O and H, at 450 eV, in a periodic amorphous cell of about 72 metal atoms, made self-consistent at the one k-point (¼, ¼, ¼). Each run begins with a rough one in PBEsol, which in a charged cell gives a BRMIX warning, as it starts from neutral atoms. Every run is a single point at a structure that r²SCAN relaxed in our DFT code, in a cell that a learned potential had quenched. A defect's structure is a minimum from a search about one site. It needn't be the lowest there, nor its charge the stable one. The cell has one defect for about 100 O, and a uniform background cancels any charge. Its O are matched to the perfect film's by the least movement, which also names any vacant site, and a distance from the defect is from the nearest of that site and its H. r²SCAN and LAK are meta-GGAs, and HSE06 is a screened hybrid. A quadrupole coupling, as NMR sees it, is C_Q = eQV_zz/h, where V_zz is the largest principal value in size of the electric field gradient at the nucleus, with the atoms at rest and no spin. η is that tensor's asymmetry, from 0 to 1, and near 1 the sign of C_Q means little. Q is 2.85783 for ²H, −25.58 for ¹⁷O, 772 for ¹¹⁵In, 107 for ⁷¹Ga and 122 for ⁶⁷Zn, in mb (Pyykkö, Mol. Phys. 116, 1328, 2018), the last good to 8%. The cores are frozen, so their polarisation is left out. The atoms described are any H, any hydroxyl's O, the nearest metal to any H on metal and, where electrons are trapped, the nearby metal or pair of metals whose spheres gain most s electrons in r²SCAN. Beside an H, those must also match the metals that hold the electrons in our DFT code. If that leaves no O or no metal, the most changed one is added, which is that within 4 Å whose 1s level the defect moves most, up or down. In, Ga and Zn count as bonded to O within 2.65, 2.35 and 2.5 Å, and to H within 2.45, 2.2 and 2.25, and H to O within 1.3.", "film's_making": "The film is modelled by 8 cubic, periodic and stoichiometric cells of 180 atoms, with no surface and no hydrogen of their own. A learned potential cooled each from a melt, at 10 K/ps from 1,900 to 700 K, at no pressure. r²SCAN relaxed the cells to zero pressure, though a cube keeps a shear stress of about 1 GPa, and aged them: it put a vacancy (neutral, and +2) or a proton at each O, or a hydride beside each metal atom, relaxed, undid that and relaxed again, and kept any form that was over 0.04 eV lower with no O–O or metal–metal bond. A wider search can still find lower ones. A sputtered or ALD film isn't made so, and its structure may differ.", "known_errors": "Against PySCF's r²SCAN with all electrons in 11 small molecules, the gradients at In, Ga and Zn were on average 10 to 12% too small with the usual potentials, and 2 to 4% with semicore ones, which free the next s and p shells. With either they were about 4% too small at O, and 3% too large at H. In four cells of amorphous InGaZnO₄, semicore potentials raised In's by 10%, Ga's by 9% and Zn's by 4%. No value here is corrected for that. In five defects' cells with the usual potentials, a cutoff of 600 eV or four k-points moved an element's in r²SCAN by under 1% on average. No larger cell was tried, and no second code has repeated a film.", "lab_check": "Against seven measured couplings of Zn, Ga and O in crystalline oxides and hydroxides, r²SCAN's median miss was 20%, which misses our bar of 15%, LAK's 20% and HSE06's 18%. r²SCAN's were 20 to 26% too small at three Ga, 43% at the one Zn, and up to 17% too large at three O. With semicore potentials, which we tried afterwards, its median miss was 18%. We found none at In or H, or in a film.", "series": "Quadrupole couplings: added H atoms in amorphous In–Ga oxide (In:Ga = 1:5)", "cell": {"name": "cell 3, site 167", "atoms_with_no_defect": "In12 Ga60 O108", "side_Å": 13.06, "film's_density_g/cm³": 5.5}, "charge": "+1", "hydrogen_is": "a hydroxyl", "atoms_within_4_Å_of_the_defect_or_described_below,_by_their_numbers_in_this_cell,_xyz_in_Å": "H 180: 0.00 0.00 0.00; O 170: 0.47 -0.57 -0.63; O 102: -0.11 1.36 1.40; Ga 48: -0.34 -2.25 -0.72; O 176: 0.15 1.97 -1.35; Ga 52: 1.34 0.64 -2.06; Ga 32: 0.89 0.21 2.46; O 83: -2.46 -0.51 1.09; Ga 25: 0.53 2.76 0.30; Ga 50: -1.96 1.21 2.03; O 124: 2.46 -0.54 1.79; O 113: -2.01 -1.82 -1.56; O 130: -0.48 -0.88 2.99; O 177: -0.40 -3.00 0.90; Ga 44: -1.56 1.94 -2.15; Ga 24: -3.16 -0.71 -0.61; O 167: 3.03 0.63 -1.20; O 73: -2.98 1.00 -1.26; O 149: 1.39 -1.00 -3.02; Ga 42: 3.52 -0.53 0.18; O 98: 3.04 -2.23 -0.44; O 72: 2.28 3.10 0.57; O 90: 0.59 -3.37 -1.91", "about_this_form": ["The film doesn't go back once this defect is undone, so its changes include a lasting rearrangement."], "nuclei": [{"nucleus": "²H of atom 180", "is": "a hydroxyl's H", "neighbours_(and_how_many_O_each_metal_has)": "nearest O at 0.972 and 1.96 Å; its O has Ga at 1.87 Å (4 O), Ga at 2.06 Å (5 O)", "C_Q_MHz": {"r²SCAN": 0.267, "LAK": 0.267, "HSE06": 0.269}, "η": {"r²SCAN": 0.07, "LAK": 0.07, "HSE06": 0.07}}, {"nucleus": "¹⁷O of atom 170", "is": "a hydroxyl's O", "neighbours_(and_how_many_O_each_metal_has)": "Ga at 1.87 Å (4 O), Ga at 2.06 Å (5 O); H at 0.972 Å", "from_the_defect_Å": 0.97, "in_the_perfect_film": "Ga at 1.86 Å (4 O), Ga at 1.87 Å (4 O), Ga at 2.13 Å (5 O)", "moved_from_there_Å": 0.23, "in_the_perfect_film_in_r²SCAN": {"C_Q_MHz": 5.72, "η": 0.27}, "C_Q_MHz": {"r²SCAN": 6.99, "LAK": 6.79, "HSE06": 7.14}, "η": {"r²SCAN": 0.71, "LAK": 0.81, "HSE06": 0.69}}, {"nucleus": "⁷¹Ga of atom 24", "is": "the most changed metal within 4 Å", "neighbours": "O at 1.84, 1.85, 1.87 and 1.89 Å; nearest metal Ga at 3.17 Å", "from_the_defect_Å": 3.3, "in_the_perfect_film": "O at 1.86, 1.87, 1.88 and 1.89 Å; nearest metal Ga at 3.17 Å", "moved_from_there_Å": 0.49, "in_the_perfect_film_in_r²SCAN": {"C_Q_MHz": 21.3, "η": 0.22}, "C_Q_MHz": {"r²SCAN": 3.4, "LAK": 3.4, "HSE06": 3.6}, "η": {"r²SCAN": 0.78, "LAK": 0.77, "HSE06": 0.75}}], "other_atoms_within_4_Å": {"columns": "the atom (and its neighbours), its distance from the defect in Å, C_Q in MHz in the perfect film in r²SCAN, the same here in r²SCAN, LAK and HSE06, and η here in r²SCAN", "rows": ["O 102 (Ga3) 1.96 6.12 5.38 5.10 5.53 0.07", "Ga 48 (4 O) 2.39 14.3 -17.4 -17.4 -18.2 0.62", "O 176 (Ga3) 2.39 6.13 6.02 5.64 6.20 0.25", "Ga 52 (5 O) 2.54 -17.6 -14.0 -14.1 -14.3 0.76", "Ga 32 (4 O) 2.62 -16.0 -8.8 -8.8 -9.2 0.71", "O 83 (InGa2) 2.74 6.99 6.28 5.98 6.46 0.35", "Ga 25 (4 O) 2.83 17.6 16.9 16.8 17.4 0.47", "Ga 50 (5 O, was 4 O) 3.07 24.9 -11.2 -11.4 -11.4 0.88", "O 124 (Ga3) 3.09 6.80 7.22 6.77 7.41 0.24", "O 113 (InGa2) 3.13 6.77 6.55 6.11 6.77 0.28", "O 130 (InGa2) 3.16 6.10 6.38 5.95 6.59 0.50", "O 177 (Ga2) 3.16 5.43 -5.33 -4.99 -5.55 0.98", "Ga 44 (4 O) 3.29 -18.5 -28.4 -28.5 -29.7 0.75", "O 167 (Ga3) 3.32 6.21 6.40 6.04 6.61 0.21", "O 73 (Ga3) 3.39 5.01 4.78 4.40 5.02 0.09", "O 149 (Ga3) 3.47 5.35 5.40 5.09 5.55 0.22", "Ga 42 (4 O) 3.56 -14.3 14.9 14.9 15.7 0.85", "O 98 (Ga3) 3.79 6.71 6.71 6.33 6.90 0.07", "O 72 (In2Ga) 3.89 5.13 5.09 4.75 5.28 0.79", "O 90 (Ga3) 3.92 5.37 5.71 5.36 5.93 0.10"]}, "run_times": ["r²SCAN ground state, with core levels and field gradients, in VASP, 2 runs (180 to 181 atoms): 642 to 668 s each on 16 vCPUs (AMD EPYC, Intel Xeon).", "LAK ground state, with core levels and field gradients, in VASP (181 atoms): 992 s on 16 vCPUs (AMD EPYC).", "HSE06 ground state, with core levels and field gradients, in VASP (181 atoms): 2,665 s on 16 vCPUs (Intel Xeon)."]}